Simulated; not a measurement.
{"formula": "YIn2", "space_group": "I4_1/amd", "property": "plasma frequency and Fermi velocity", "method": {"name": "r²SCAN", "program": "The DFT code and BoltzTraP2 26.3.1", "known_error": "In our tests on 28 metals, its plasma frequencies missed the measured ones by 13% in the median and were mostly too high, most of all in the magnets Fe and FeSn, at 1.7 and 2.6 times the measured."}, "notes": ["BoltzTraP2 interpolated the bands from 456 irreducible k-points. The sums over the Fermi surface are at 300 K, without spin–orbit coupling. The plasma frequency is Drude's, unscreened. All electrons are taken to have one mean free path λ, which isn't calculated. Correlations that make electrons heavier are left out."], "caution": "The crystal's structure or ground state is in some doubt; see the notes after the results.", "structure": {"origin_choice": 2, "cell": {"a": 4.591, "c": 28.943}, "sites": [["Y", "8e", 0, 0.25, 0.2983], ["In", "8e", 0, 0.25, 0.1235], ["In", "8e", 0, 0.25, 0.7866]], "relaxed_in": "r²SCAN", "starting_structure": "a calculated one, made by putting other elements into a structure from the Materials Project or the Crystallography Open Database and relaxing it with the learned potential PET-OMat"}, "values": {"plasma_frequency_eV": 3.27, "rms_fermi_velocity_1e5_m_per_s": 4.24, "resistivity_times_mean_free_path_1e-16_ohm_m2": 22.1, "lowest_plasma_frequency_eV": 2.3, "highest_plasma_frequency_eV": 3.66, "resistivity_times_mean_free_path_along_best_axis_1e-16_ohm_m2": 17.9, "resistivity_times_mean_free_path_along_worst_axis_1e-16_ohm_m2": 41.2}, "ground_state": {"method": "r²SCAN", "program": "dft", "energy_above_hull_meV_per_atom": 26, "magnetic_order": "none"}, "notes_on_the_results": {"notes": ["The plasma frequency is 3.66 eV in the ab plane and 2.30 along c, with a root mean square of 3.27. On their own k-mesh, these sums have 0.58 states per eV and atom at the Fermi level.", "The resistivity times λ is 17.9 × 10⁻¹⁶ Ω m² in the ab plane and 41.2 along c, with a harmonic mean of 22.1.", "The remaining notes are on the crystal's structure and ground state.", "Another structure of this formula, one built by analogy with a form of LuIn₂, in space group Cmmm, lies 9 meV per atom below the crystal."]}, "run_times": {"this_property": ["r²SCAN single point with band energies (12 atoms, 144 k-points, bands at 35 k-points): 22 s on 4 vCPUs (AMD EPYC).", "r²SCAN single point with band energies, 6 runs (12 atoms, 144 k-points): from 8 s (bands at 72 k-points) to 33 s (bands at 320 k-points) on 16 vCPUs (AMD EPYC), summing to 2.3 min.", "BoltzTraP2, band interpolation and Boltzmann transport, 4 runs (12 atoms, 9 bands): from 3 s (35 irreducible k-points) to 5 s (456 irreducible k-points) on 4 vCPUs (AMD EPYC), summing to 16 s.", "Together these used 40 vCPU-minutes."]}}